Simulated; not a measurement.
{"material": "amorphous B₆₄Al₂₂Si₁₄ oxide", "family": "silicate glasses and oxynitrides", "design": {"base": "B", "second": "Si", "second_percent": 14, "third": "Al", "third_percent": 22, "fourth": null, "fourth_percent": 0, "nitrogen": 0}, "nominal_atomic_percent": {"Al": 8.56, "B": 24.9, "O": 61.09, "Si": 5.45}, "method": "One cell of this glass, which learned potentials quenched from the melt and DFT then relaxed. One cell's values scatter about the glass's. Springs kept the hot anions from pairing. So fast a quench leaves more disorder than a real glass has, and the composition may really crystallise or unmix. VASP then calculated the cells in r²SCAN+rVV10 at one k-point, without spin. A cell counts as relaxed if no force is over 0.15 eV/Å. A learned potential proposes how the ions follow a strain or a field, and directions in which it slides are pinned. That can leave one cell's modulus a fifth too high. The moduli are Voigt's averages, an upper bound. Neighbours are counted within 1.32 times the cation's usual distance to its three nearest anions, and their means are over the cations. The mean bond length averages each kind of bond's median. The formation energy is from the elements' crystals and molecules, whose runs had their own cutoff and k-meshes, with no correction. The electrons' responses are plain r²SCAN's. The spectrum is of independent electrons on a finer mesh, with the empty bands raised by HSE06's shift. Tauc's line is fitted where α is 30,000 to 200,000 per cm, and no gap is given where it ends well below the cells' lowest transitions. The index is at 633 nm, from ε∞ in a finite field, with that spectrum's dispersion.", "check_against_measurements": {"summary": "Against measurements on dense films and bulk glasses of oxides and oxynitrides, this method's mean error, and its root-mean-square error in a change, were: density 1% low and 5% (45 cases); Young's modulus 18% low and 21% (29 cases); index 1% high and 3% (34 cases); dielectric constant κ 3% low and 37% (76 cases); Tauc gap 13% low and 23% (31 cases, and 1 with no value). Over amorphous materials of all sorts, they were 1% high and 2% for 50 bond lengths, and 1% high and 13% for 53 coordination numbers. No formation energy or thermal conductivity was compared.", "properties": {"density": {"bar": "met", "least_change_taken_as_resolved": "12%"}, "Young's modulus": {"bar": "missed, with an error in a change of 21% (23% among films), against a bar of 11% and 64% for predicting no change", "least_change_taken_as_resolved": "26%"}, "refractive index": {"bar": "missed, with an error in a change of 4.1% among films, against a bar of 3.5% and 19% for predicting no change", "least_change_taken_as_resolved": "7%"}, "dielectric constant κ": {"bar": "missed, with an error in a change of 37% (45% among films), against a bar of 15% and 90% for predicting no change", "least_change_taken_as_resolved": "57%"}, "Tauc gap": {"bar": "missed, with an error in a change of 23%, against a bar of 9% and 39% for predicting no change", "least_change_taken_as_resolved": "26%"}, "mean bond length": {"bar": "missed, with an error in a change of 2.7% among films, against a bar of 2% and 22% for predicting no change", "least_change_taken_as_resolved": "4%"}, "mean coordination number": {"bar": "missed, with an error in a change of 13% (15% among films), against a bar of 10% and 69% for predicting no change", "least_change_taken_as_resolved": "17%"}}}, "atoms_in_the_cell": {"Al": 8, "B": 24, "O": 60, "Si": 6}, "density_g_per_cm3": 1.91, "youngs_modulus_gpa": 34.215, "mean_coordination": 3.421, "mean_bond_length_angstrom": 1.511, "formation_energy_ev_per_atom": -2.701, "static_dielectric_constant": 4.071, "refractive_index": 1.451, "tauc_gap_ev": 7.294, "bulk_modulus_gpa": 17.139, "shear_modulus_gpa": 14.656, "electronic_dielectric_constant": 2.083, "hse06_gap_between_levels_at_gamma_ev": 6.448, "failures": [], "structure_from_the_learned_potential": {"cubic_cell_side_angstrom": 11.153, "positions_angstrom": {"Al": [[3.541, 8.04, 1.594], [9.868, 2.908, 6.91], [1.774, 4.73, 7.154], [6.589, 8.467, 10.435], [10.66, 1.533, 3.521], [9.74, 9.883, 8.174], [4.985, 10.472, 0.092], [3.9, 2.295, 1.017]], "B": [[0.887, 3.293, 5.335], [3.578, 2.494, 7.145], [11.048, 8.099, 4.418], [9.05, 9.07, 5.434], [5.921, 3.672, 10.551], [7.793, 4.523, 0.556], [6.728, 9.535, 4.462], [5.558, 2.219, 8.612], [5.324, 10.441, 6.268], [4.273, 3.6, 3.327], [2.309, 10.263, 0.246], [2.549, 4.86, 4.371], [0.449, 0.361, 0.984], [2.796, 7.686, 6.984], [5.954, 8.942, 2.271], [5.746, 4.529, 1.692], [9.316, 3.943, 4.211], [1.577, 9.482, 5.45], [9.668, 0.289, 5.861], [1.657, 6.94, 3.244], [2.974, 0.265, 6.222], [3.208, 6.039, 10.865], [0.616, 10.786, 9.836], [6.441, 6.537, 8.411]], "O": [[5.24, 3.224, 9.5], [1.665, 10.874, 1.261], [5.492, 5.935, 7.613], [7.761, 6.461, 8.282], [3.088, 3.664, 7.515], [6.912, 9.419, 3.105], [6.342, 10.506, 7.159], [2.012, 7.865, 2.351], [9.63, 10.046, 6.318], [4.86, 8.318, 2.679], [3.496, 9.565, 0.537], [5.119, 4.604, 2.862], [9.143, 3.671, 5.472], [9.089, 4.324, 0.823], [9.503, 2.914, 3.146], [8.293, 10.494, 8.895], [0.598, 5.374, 8.197], [9.809, 0.448, 4.547], [2.047, 8.362, 6.11], [4.061, 10.722, 6.642], [8.177, 7.879, 10.474], [0.293, 3.866, 10.321], [6.967, 5.078, 1.511], [1.901, 10.292, 10.113], [6.543, 1.343, 8.96], [9.763, 8.166, 8.336], [5.75, 7.295, 9.382], [5.187, 3.754, 0.621], [6.104, 9.234, 0.87], [3.454, 5.8, 9.533], [9.551, 1.187, 6.835], [1.517, 4.609, 5.289], [1.933, 10.771, 5.624], [0.593, 9.275, 4.544], [0.721, 2.54, 4.269], [4.856, 2.059, 7.479], [7.218, 4.056, 10.553], [0.464, 3.151, 6.611], [9.744, 8.09, 4.831], [2.543, 5.903, 3.524], [3.523, 3.929, 4.418], [5.572, 10.059, 4.965], [2.892, 6.272, 7.031], [11.105, 0.277, 10.859], [4.003, 6.873, 0.41], [0.453, 6.981, 3.907], [4.167, 2.426, 2.722], [2.332, 2.822, 0.548], [0.086, 10.572, 8.642], [9.822, 5.932, 9.835], [0.364, 4.226, 1.751], [9.511, 5.111, 3.482], [7.718, 9.163, 5.307], [4.645, 0.94, 0.306], [2.157, 5.426, 0.324], [2.828, 1.599, 6.399], [9.639, 3.701, 8.404], [10.954, 0.993, 1.944], [3.678, 8.139, 7.935], [5.898, 10.048, 9.755]], "Si": [[4.153, 6.582, 8.314], [8.943, 7.142, 9.242], [9.978, 4.234, 2.159], [1.308, 4.045, 0.392], [10.65, 4.701, 9.155], [6.806, 10.933, 8.639]]}}, "structure_relaxed_by_dft": {"cubic_cell_side_angstrom": 11.172, "positions_angstrom": {"Al": [[3.564, 8.053, 1.596], [9.9, 2.912, 6.935], [1.768, 4.738, 7.177], [6.58, 8.469, 10.453], [10.691, 1.537, 3.53], [9.757, 9.895, 8.18], [4.999, 10.491, 0.085], [3.906, 2.296, 1.005]], "B": [[0.904, 3.286, 5.366], [3.574, 2.509, 7.151], [11.071, 8.103, 4.419], [9.086, 9.098, 5.441], [5.935, 3.682, 10.56], [7.8, 4.549, 0.559], [6.758, 9.576, 4.46], [5.56, 2.214, 8.621], [5.318, 10.462, 6.261], [4.276, 3.606, 3.317], [2.321, 10.276, 0.254], [2.562, 4.863, 4.387], [0.456, 0.362, 0.992], [2.795, 7.709, 7.0], [5.974, 8.959, 2.272], [5.74, 4.555, 1.68], [9.351, 3.959, 4.233], [1.554, 9.502, 5.48], [9.711, 0.294, 5.878], [1.671, 6.947, 3.246], [2.944, 0.282, 6.227], [3.223, 6.043, 10.902], [0.62, 10.796, 9.855], [6.443, 6.534, 8.414]], "O": [[5.267, 3.232, 9.501], [1.672, 10.885, 1.271], [5.482, 5.934, 7.623], [7.765, 6.459, 8.283], [3.096, 3.686, 7.532], [6.936, 9.442, 3.101], [6.311, 10.5, 7.183], [2.033, 7.868, 2.349], [9.679, 10.064, 6.331], [4.884, 8.325, 2.681], [3.513, 9.581, 0.542], [5.115, 4.618, 2.853], [9.193, 3.678, 5.493], [9.096, 4.347, 0.848], [9.538, 2.921, 3.155], [8.302, 10.508, 8.876], [0.593, 5.386, 8.22], [9.845, 0.45, 4.559], [2.043, 8.382, 6.129], [4.048, 10.756, 6.598], [8.168, 7.877, 10.476], [0.291, 3.89, 10.349], [6.963, 5.116, 1.499], [1.911, 10.303, 10.135], [6.537, 1.326, 8.971], [9.755, 8.178, 8.341], [5.749, 7.294, 9.391], [5.193, 3.764, 0.609], [6.112, 9.249, 0.866], [3.451, 5.818, 9.562], [9.579, 1.194, 6.851], [1.534, 4.612, 5.312], [1.872, 10.8, 5.691], [0.599, 9.278, 4.546], [0.724, 2.539, 4.298], [4.847, 2.051, 7.492], [7.236, 4.068, 10.571], [0.476, 3.163, 6.646], [9.766, 8.102, 4.842], [2.554, 5.906, 3.539], [3.525, 3.92, 4.419], [5.595, 10.093, 4.958], [2.879, 6.288, 7.068], [11.127, 0.268, 10.882], [4.028, 6.866, 0.434], [0.458, 6.987, 3.901], [4.174, 2.429, 2.706], [2.337, 2.823, 0.537], [0.082, 10.575, 8.662], [9.823, 5.941, 9.852], [0.368, 4.228, 1.759], [9.546, 5.123, 3.491], [7.758, 9.233, 5.307], [4.649, 0.941, 0.293], [2.17, 5.425, 0.342], [2.816, 1.625, 6.397], [9.659, 3.706, 8.427], [10.99, 1.012, 1.951], [3.7, 8.156, 7.942], [5.915, 10.054, 9.775]], "Si": [[4.147, 6.591, 8.334], [8.942, 7.147, 9.246], [10.001, 4.238, 2.169], [1.313, 4.049, 0.399], [10.662, 4.711, 9.178], [6.806, 10.936, 8.648]]}}, "run_times": ["melt and quench on the learned potential PET-MAD-S 1.6 (with VASP's single points, to correct its pressure), 6 runs (98 to 103 atoms): 4,756 to 6,891 s each on 4 vCPUs (AMD EPYC, Intel Xeon).", "r²SCAN+rVV10 relaxation in VASP, 6 runs (98 to 103 atoms): 210 to 580 s each on 16 vCPUs (AMD EPYC, Intel Xeon).", "r²SCAN response to a field in VASP, 4 runs (98 to 103 atoms): 893 to 1,257 s each on 16 vCPUs (AMD EPYC).", "r²SCAN response to a field in VASP (again, by damped steps, as the Born charges had missed their sum rule), 4 runs (98 to 103 atoms): 1,496 to 2,703 s each on 16 vCPUs (AMD EPYC).", "r²SCAN+rVV10 force constants in VASP, 4 runs (98 to 103 atoms): 477 to 602 s each on 16 vCPUs (AMD EPYC, Intel Xeon).", "r²SCAN+rVV10 elastic constants in VASP, 6 runs (98 to 103 atoms): 676 to 1,210 s each on 16 vCPUs (AMD EPYC, Intel Xeon).", "HSE06 levels in VASP, 4 runs (98 to 103 atoms): 87 to 182 s each on 16 vCPUs (AMD EPYC).", "r²SCAN optical spectrum in VASP, 4 runs (98 to 103 atoms): 305 to 606 s each on 16 vCPUs (AMD EPYC, Intel Xeon)."]}